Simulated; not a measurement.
{"material": "monolayer PdS₂ on Al(111)", "family": "contacts to monolayer semiconductors", "design": {"channel": "PdS2", "contact": "Al", "face": null}, "system": "monolayer PdS₂ on Al(111)", "channel": "PdS₂", "contact": "Al", "contact_structure": "fcc", "contact_face": "(111)", "method": "One unstrained sheet on a slab of the contact, relaxed in r²SCAN+rVV10 by our DFT code, with 0.1 eV of Gaussian smearing, from a structure that the learned potential PET-MAD had chosen and relaxed. The free sheet's HSE06 band edges, with spin–orbit shifts from r²SCAN in VASP, are placed by the electrostatic potential at the sheet's innermost atoms. The values are the cells' weighted mean.", "check_against_measurements": {"summary": "Against published spectra of 18 monolayers on clean conductors (such as those of Bruix et al.), hole barriers were 0.20 eV off (root mean square, and 0.64 at worst), and the change from one channel to another 0.13 eV off, while three monolayer transistors' electron barriers (Xing et al. and Liu et al.) were 0.16 to 0.63 eV under the calculated ones. The change from one contact to another is much less sure: in those spectra it was 0.23 eV off, no better than predicting no change (0.20), and in devices, mostly of thicker flakes that were calculated as one sheet, it was 0.34 eV off against 0.42, a gain that rests on one laboratory's series, with only 5 of 14 large calculated changes measured at half their size or more. One more measured contact gave no result, as its relaxation didn't settle. A later comparison, with one spectrum each of MoSSe, WSSe, PtTe₂, phosphorene, arsenene and PbI₂ (such as that of Sakano et al.), was worse: their hole barriers were 0.38 eV off (0.73 for phosphorene), and a change of channel 0.41 eV, against 0.73 for predicting none. Beyond those, only the dichalcogenides of Mo and W, PtSe₂, InSe and GaSe were compared. The other properties, the metallic compounds and most of the other contacts weren't.", "properties": {"electron barrier": {"bar": "missed, with an error of 0.23 eV in a change of contact in spectra, against 0.20 for predicting no change, though it met the bar in devices and, over all the spectra, for a change of channel", "least_change_taken_as_resolved": "0.45 eV"}, "hole barrier": {"bar": "missed, with an error of 0.23 eV in a change of contact in spectra, against 0.20 for predicting no change, though it met the bar in devices and, over all the spectra, for a change of channel", "least_change_taken_as_resolved": "0.45 eV"}}, "failed": {"a barrier's change between two contacts, against spectra": "an error in a change of 0.23 eV, against a bar of 0.40 and 0.20 for predicting no change, though it beat that against devices"}}, "limits": "This is an ideal, clean and static contact to an undoped sheet, unlike a metal that is evaporated straight onto one. The free sheet's edges are moved rigidly, which leaves out the contact's screening of the gap and the mixing of their states. Barriers read from transistors can be far lower. Only pure Fe, Co and Ni have spin, and no charge density wave is looked for, though a contact's free top layer can relax into one. The sheet can shift one thin slab's work function by up to about 0.3 eV.", "caution": "Some of these results are doubtful; see the notes after them.", "definitions": "The electron barrier is the sheet's conduction edge less the Fermi level, and the hole barrier the Fermi level less its valence edge. The spacing is between the two facing planes of atoms. The work of separation parts the two without letting either relax.", "free_sheet": {"structure": "pentagonal", "lattice_A": [5.407, 5.526], "ionisation_energy_eV": 6.224, "electron_affinity_eV": 3.987}, "values": {"electron_barrier_eV": 0.762, "hole_barrier_eV": 1.475, "work_function_of_slab_underside_eV": 4.098, "vacuum_level_change_on_adding_sheet_eV": 1.206, "rigid_work_of_separation_J_per_m2": 1.921, "spacing_between_outer_planes_A": 2.631}, "cells": [{"contact_thickness": "4 planes", "contact_strains": [0.037, -0.0159], "area_A2": 119.52, "weight": 0.5, "values": {"electron_barrier_eV": 0.748, "hole_barrier_eV": 1.489, "work_function_of_slab_underside_eV": 4.047, "vacuum_level_change_on_adding_sheet_eV": 1.226, "rigid_work_of_separation_J_per_m2": 1.928, "spacing_between_outer_planes_A": 2.63}, "largest_force_eV_per_A": 0.035, "structure_from_learned_potential": {"cell_A": [[5.407, 5.526, 0.0], [-10.814, 11.052, 0.0], [0.0, 0.0, 25.792]], "symbols": ["S", "S", "Pd", "Pd", "S", "S", "S", "S", "Pd", "Pd", "S", "S", "S", "S", "Pd", "Pd", "S", "S", "S", "S", "Pd", "Pd", "S", "S", "Al", "Al", "Al", "Al", "Al", "Al", "Al", "Al", "Al", "Al", "Al", "Al", "Al", "Al", "Al", "Al", "Al", "Al", "Al", "Al", "Al", "Al", "Al", "Al", "Al", "Al", "Al", "Al", "Al", "Al", "Al", "Al", "Al", "Al", "Al", "Al", "Al", "Al", "Al", "Al", "Al", "Al", "Al", "Al", "Al", "Al", "Al", "Al", "Al", "Al", "Al", "Al", "Al", "Al", "Al", "Al", "Al", "Al", "Al", "Al", "Al", "Al", "Al", "Al", "Al", "Al", "Al", "Al"], "positions_A": [[-11.42, 22.59, 17.537], [-9.918, 25.395, 17.481], [-9.338, 23.243, 16.798], [-6.57, 26.041, 16.686], [-8.763, 26.648, 16.287], [-7.223, 23.919, 16.17], [-11.487, 28.196, 17.576], [-9.718, 30.881, 17.963], [-9.371, 28.814, 16.937], [-6.638, 31.601, 16.797], [-8.873, 32.234, 16.596], [-7.222, 29.383, 16.338], [-5.688, 17.006, 18.792], [-4.607, 19.884, 18.233], [-3.892, 17.791, 17.542], [-1.079, 20.555, 17.891], [-3.205, 21.422, 18.084], [-1.869, 18.685, 16.752], [-5.556, 21.782, 15.912], [-4.431, 25.142, 17.006], [-3.478, 22.738, 15.863], [-0.106, 25.006, 15.894], [-3.101, 26.599, 16.437], [-1.109, 22.865, 15.645], [2.523, 4.883, 13.876], [1.276, 2.445, 13.9], [-0.072, -0.241, 13.836], [0.986, 7.506, 13.911], [-0.426, 4.742, 13.76], [-1.654, 2.251, 13.872], [-0.616, 9.801, 13.942], [-1.901, 7.199, 13.874], [-3.227, 4.556, 14.02], [-2.156, 12.117, 13.932], [-3.512, 9.503, 13.903], [-4.733, 6.897, 13.924], [-3.857, 14.268, 13.986], [-5.061, 11.738, 13.871], [-6.316, 9.2, 13.973], [-6.746, 13.732, 14.374], [-8.01, 11.303, 13.802], [4.029, 4.551, 11.593], [-8.057, 13.002, 11.593], [-9.33, 10.402, 11.593], [2.438, 6.826, 11.593], [1.166, 4.226, 11.593], [-0.106, 1.625, 11.593], [0.848, 9.102, 11.593], [-0.424, 6.501, 11.593], [-1.696, 3.901, 11.593], [-0.742, 11.377, 11.593], [-2.014, 8.777, 11.593], [-3.287, 6.176, 11.593], [-7.739, 8.127, 11.593], [-3.605, 11.052, 11.593], [-4.877, 8.452, 11.593], [-5.195, 13.328, 11.593], [-6.467, 10.727, 11.593], [-5.301, 14.953, 9.308], [-6.573, 12.352, 9.308], [-7.845, 9.752, 9.308], [3.923, 6.176, 9.308], [2.65, 3.576, 9.308], [-9.436, 12.027, 9.308], [2.332, 8.452, 9.308], [1.06, 5.851, 9.308], [-0.212, 3.251, 9.308], [-4.665, 5.201, 9.308], [-0.53, 8.127, 9.308], [-1.802, 5.526, 9.308], [-6.255, 7.476, 9.308], [-2.12, 10.402, 9.308], [-3.393, 7.802, 9.308], [-3.711, 12.678, 9.308], [-4.983, 10.077, 9.308], [-3.817, 14.303, 7.0], [-5.089, 11.702, 7.0], [-6.361, 9.102, 7.0], [-5.407, 16.578, 7.0], [-6.679, 13.978, 7.0], [-7.952, 11.377, 7.0], [-1.59, 2.275, 7.0], [2.544, 5.201, 7.0], [1.272, 2.6, 7.0], [-3.181, 4.551, 7.0], [0.954, 7.476, 7.0], [-0.318, 4.876, 7.0], [-4.771, 6.826, 7.0], [-0.636, 9.752, 7.0], [-1.908, 7.151, 7.0], [-2.226, 12.027, 7.0], [-3.499, 9.427, 7.0]]}, "structure_after_dft": {"cell_A": [[5.407, 5.526, 0.0], [-10.814, 11.052, 0.0], [0.0, 0.0, 25.792]], "symbols": ["S", "S", "Pd", "Pd", "S", "S", "S", "S", "Pd", "Pd", "S", "S", "S", "S", "Pd", "Pd", "S", "S", "S", "S", "Pd", "Pd", "S", "S", "Al", "Al", "Al", "Al", "Al", "Al", "Al", "Al", "Al", "Al", "Al", "Al", "Al", "Al", "Al", "Al", "Al", "Al", "Al", "Al", "Al", "Al", "Al", "Al", "Al", "Al", "Al", "Al", "Al", "Al", "Al", "Al", "Al", "Al", "Al", "Al", "Al", "Al", "Al", "Al", "Al", "Al", "Al", "Al", "Al", "Al", "Al", "Al", "Al", "Al", "Al", "Al", "Al", "Al", "Al", "Al", "Al", "Al", "Al", "Al", "Al", "Al", "Al", "Al", "Al", "Al", "Al", "Al"], "positions_A": [[-11.51, 22.625, 17.474], [-10.002, 25.403, 17.448], [-9.424, 23.276, 16.72], [-6.65, 26.075, 16.586], [-8.854, 26.659, 16.237], [-7.263, 23.902, 16.206], [-11.569, 28.222, 17.54], [-9.797, 30.883, 17.915], [-9.458, 28.838, 16.864], [-6.723, 31.628, 16.748], [-8.971, 32.268, 16.567], [-7.311, 29.418, 16.281], [-5.777, 17.001, 18.772], [-4.671, 19.855, 18.311], [-3.96, 17.791, 17.55], [-1.16, 20.536, 17.865], [-3.278, 21.383, 18.198], [-1.952, 18.673, 16.704], [-5.59, 21.744, 16.017], [-4.51, 25.178, 16.93], [-3.511, 22.692, 15.902], [-0.123, 24.988, 15.82], [-3.148, 26.605, 16.39], [-1.16, 22.836, 15.593], [2.509, 5.002, 13.832], [1.293, 2.52, 13.843], [0.016, -0.153, 13.824], [0.972, 7.492, 13.927], [-0.416, 4.818, 13.822], [-1.649, 2.299, 13.851], [-0.659, 9.795, 13.921], [-1.928, 7.213, 13.896], [-3.258, 4.554, 13.98], [-2.182, 12.101, 13.905], [-3.546, 9.486, 13.872], [-4.756, 6.879, 13.914], [-3.847, 14.275, 13.904], [-5.089, 11.731, 13.868], [-6.361, 9.17, 13.913], [-6.72, 13.842, 14.08], [-7.97, 11.344, 13.813], [4.029, 4.551, 11.595], [-8.057, 13.002, 11.595], [-9.33, 10.402, 11.595], [2.438, 6.826, 11.595], [1.166, 4.226, 11.595], [-0.106, 1.625, 11.595], [0.848, 9.102, 11.595], [-0.424, 6.501, 11.595], [-1.696, 3.901, 11.595], [-0.742, 11.377, 11.595], [-2.014, 8.777, 11.595], [-3.287, 6.176, 11.595], [-7.739, 8.127, 11.595], [-3.605, 11.052, 11.595], [-4.877, 8.452, 11.595], [-5.195, 13.328, 11.595], [-6.467, 10.727, 11.595], [-5.301, 14.953, 9.338], [-6.573, 12.352, 9.338], [-7.845, 9.752, 9.338], [3.923, 6.176, 9.338], [2.65, 3.576, 9.338], [-9.436, 12.027, 9.338], [2.332, 8.452, 9.338], [1.06, 5.851, 9.338], [-0.212, 3.251, 9.338], [-4.665, 5.201, 9.338], [-0.53, 8.127, 9.338], [-1.802, 5.526, 9.338], [-6.255, 7.476, 9.338], [-2.12, 10.402, 9.338], [-3.393, 7.802, 9.338], [-3.711, 12.678, 9.338], [-4.983, 10.077, 9.338], [-3.817, 14.303, 7.047], [-5.089, 11.702, 7.047], [-6.361, 9.102, 7.047], [-5.407, 16.578, 7.047], [-6.679, 13.978, 7.047], [-7.952, 11.377, 7.047], [-1.59, 2.275, 7.047], [2.544, 5.201, 7.047], [1.272, 2.6, 7.047], [-3.181, 4.551, 7.047], [0.954, 7.476, 7.047], [-0.318, 4.876, 7.047], [-4.771, 6.826, 7.047], [-0.636, 9.752, 7.047], [-1.908, 7.151, 7.047], [-2.226, 12.027, 7.047], [-3.499, 9.427, 7.047]]}}, {"contact_thickness": "5 planes", "contact_strains": [0.037, -0.0159], "area_A2": 119.52, "weight": 0.5, "values": {"electron_barrier_eV": 0.777, "hole_barrier_eV": 1.46, "work_function_of_slab_underside_eV": 4.15, "vacuum_level_change_on_adding_sheet_eV": 1.185, "rigid_work_of_separation_J_per_m2": 1.914, "spacing_between_outer_planes_A": 2.632}, "largest_force_eV_per_A": 0.031, "structure_from_learned_potential": {"cell_A": [[5.407, 5.526, 0.0], [-10.814, 11.052, 0.0], [0.0, 0.0, 28.071]], "symbols": ["S", "S", "Pd", "Pd", "S", "S", "S", "S", "Pd", "Pd", "S", "S", "S", "S", "Pd", "Pd", "S", "S", "S", "S", "Pd", "Pd", "S", "S", "Al", "Al", "Al", "Al", "Al", "Al", "Al", "Al", "Al", "Al", "Al", "Al", "Al", "Al", "Al", "Al", "Al", "Al", "Al", "Al", "Al", "Al", "Al", "Al", "Al", "Al", "Al", "Al", "Al", "Al", "Al", "Al", "Al", "Al", "Al", "Al", "Al", "Al", "Al", "Al", "Al", "Al", "Al", "Al", "Al", "Al", "Al", "Al", "Al", "Al", "Al", "Al", "Al", "Al", "Al", "Al", "Al", "Al", "Al", "Al", "Al", "Al", "Al", "Al", "Al", "Al", "Al", "Al", "Al", "Al", "Al", "Al", "Al", "Al", "Al", "Al", "Al", "Al", "Al", "Al", "Al", "Al", "Al", "Al", "Al"], "positions_A": [[-11.419, 22.576, 19.843], [-9.921, 25.384, 19.782], [-9.338, 23.231, 19.102], [-6.57, 26.028, 18.987], [-8.764, 26.636, 18.587], [-7.228, 23.911, 18.461], [-11.494, 28.185, 19.866], [-9.723, 30.87, 20.251], [-9.373, 28.801, 19.236], [-6.64, 31.586, 19.094], [-8.876, 32.21, 18.871], [-7.222, 29.368, 18.644], [-5.69, 16.99, 21.071], [-4.608, 19.863, 20.519], [-3.897, 17.773, 19.814], [-1.084, 20.541, 20.172], [-3.21, 21.405, 20.37], [-1.872, 18.67, 19.031], [-5.58, 21.772, 18.216], [-4.433, 25.13, 19.312], [-3.504, 22.735, 18.163], [-0.115, 24.996, 18.187], [-3.103, 26.586, 18.74], [-1.135, 22.859, 17.926], [2.525, 4.889, 16.176], [1.277, 2.446, 16.196], [-0.072, -0.236, 16.126], [0.982, 7.506, 16.206], [-0.423, 4.746, 16.056], [-1.653, 2.257, 16.158], [-0.62, 9.799, 16.238], [-1.908, 7.198, 16.165], [-3.231, 4.553, 16.323], [-2.159, 12.117, 16.233], [-3.514, 9.502, 16.202], [-4.738, 6.894, 16.22], [-3.855, 14.276, 16.303], [-5.058, 11.738, 16.162], [-6.316, 9.199, 16.271], [-6.741, 13.733, 16.652], [-8.009, 11.303, 16.091], [4.029, 4.551, 13.891], [-8.057, 13.002, 13.891], [-9.33, 10.402, 13.891], [2.438, 6.826, 13.891], [1.166, 4.226, 13.891], [-0.106, 1.625, 13.891], [0.848, 9.102, 13.891], [-0.424, 6.501, 13.891], [-1.696, 3.901, 13.891], [-0.742, 11.377, 13.891], [-2.014, 8.777, 13.891], [-3.287, 6.176, 13.891], [-7.739, 8.127, 13.891], [-3.605, 11.052, 13.891], [-4.877, 8.452, 13.891], [-5.195, 13.328, 13.891], [-6.467, 10.727, 13.891], [-5.301, 14.953, 11.598], [-6.573, 12.352, 11.598], [-7.845, 9.752, 11.598], [3.923, 6.176, 11.598], [2.65, 3.576, 11.598], [-9.436, 12.027, 11.598], [2.332, 8.452, 11.598], [1.06, 5.851, 11.598], [-0.212, 3.251, 11.598], [-4.665, 5.201, 11.598], [-0.53, 8.127, 11.598], [-1.802, 5.526, 11.598], [-6.255, 7.476, 11.598], [-2.12, 10.402, 11.598], [-3.393, 7.802, 11.598], [-3.711, 12.678, 11.598], [-4.983, 10.077, 11.598], [-3.817, 14.303, 9.311], [-5.089, 11.702, 9.311], [-6.361, 9.102, 9.311], [-5.407, 16.578, 9.311], [-6.679, 13.978, 9.311], [-7.952, 11.377, 9.311], [-1.59, 2.275, 9.311], [2.544, 5.201, 9.311], [1.272, 2.6, 9.311], [-3.181, 4.551, 9.311], [0.954, 7.476, 9.311], [-0.318, 4.876, 9.311], [-4.771, 6.826, 9.311], [-0.636, 9.752, 9.311], [-1.908, 7.151, 9.311], [-2.226, 12.027, 9.311], [-3.499, 9.427, 9.311], [-7.739, 8.127, 7.0], [-3.605, 11.052, 7.0], [-4.877, 8.452, 7.0], [-9.33, 10.402, 7.0], [-5.195, 13.328, 7.0], [-6.467, 10.727, 7.0], [-0.106, 1.625, 7.0], [4.029, 4.551, 7.0], [-8.057, 13.002, 7.0], [-1.696, 3.901, 7.0], [2.438, 6.826, 7.0], [1.166, 4.226, 7.0], [-3.287, 6.176, 7.0], [0.848, 9.102, 7.0], [-0.424, 6.501, 7.0], [-0.742, 11.377, 7.0], [-2.014, 8.777, 7.0]]}, "structure_after_dft": {"cell_A": [[5.407, 5.526, 0.0], [-10.814, 11.052, 0.0], [0.0, 0.0, 28.071]], "symbols": ["S", "S", "Pd", "Pd", "S", "S", "S", "S", "Pd", "Pd", "S", "S", "S", "S", "Pd", "Pd", "S", "S", "S", "S", "Pd", "Pd", "S", "S", "Al", "Al", "Al", "Al", "Al", "Al", "Al", "Al", "Al", "Al", "Al", "Al", "Al", "Al", "Al", "Al", "Al", "Al", "Al", "Al", "Al", "Al", "Al", "Al", "Al", "Al", "Al", "Al", "Al", "Al", "Al", "Al", "Al", "Al", "Al", "Al", "Al", "Al", "Al", "Al", "Al", "Al", "Al", "Al", "Al", "Al", "Al", "Al", "Al", "Al", "Al", "Al", "Al", "Al", "Al", "Al", "Al", "Al", "Al", "Al", "Al", "Al", "Al", "Al", "Al", "Al", "Al", "Al", "Al", "Al", "Al", "Al", "Al", "Al", "Al", "Al", "Al", "Al", "Al", "Al", "Al", "Al", "Al", "Al", "Al"], "positions_A": [[-11.48, 22.628, 19.773], [-9.965, 25.407, 19.74], [-9.399, 23.275, 19.006], [-6.604, 26.07, 18.875], [-8.813, 26.666, 18.517], [-7.242, 23.904, 18.466], [-11.533, 28.23, 19.867], [-9.751, 30.88, 20.255], [-9.43, 28.85, 19.159], [-6.684, 31.643, 19.047], [-8.934, 32.278, 18.916], [-7.281, 29.431, 18.575], [-5.706, 16.988, 21.152], [-4.626, 19.88, 20.646], [-3.922, 17.806, 19.889], [-1.113, 20.548, 20.203], [-3.236, 21.405, 20.513], [-1.914, 18.686, 19.035], [-5.517, 21.746, 18.269], [-4.464, 25.188, 19.29], [-3.464, 22.758, 18.195], [-0.093, 24.983, 18.14], [-3.122, 26.605, 18.69], [-1.094, 22.834, 17.982], [2.52, 5.008, 16.145], [1.292, 2.51, 16.154], [-0.015, -0.154, 16.144], [0.981, 7.47, 16.212], [-0.422, 4.786, 16.097], [-1.638, 2.249, 16.189], [-0.651, 9.796, 16.228], [-1.933, 7.206, 16.176], [-3.258, 4.546, 16.278], [-2.184, 12.103, 16.22], [-3.548, 9.498, 16.178], [-4.757, 6.879, 16.231], [-3.868, 14.274, 16.228], [-5.092, 11.738, 16.187], [-6.347, 9.189, 16.241], [-6.725, 13.842, 16.452], [-7.98, 11.336, 16.13], [4.029, 4.551, 13.894], [-8.057, 13.002, 13.894], [-9.33, 10.402, 13.894], [2.438, 6.826, 13.894], [1.166, 4.226, 13.894], [-0.106, 1.625, 13.894], [0.848, 9.102, 13.894], [-0.424, 6.501, 13.894], [-1.696, 3.901, 13.894], [-0.742, 11.377, 13.894], [-2.014, 8.777, 13.894], [-3.287, 6.176, 13.894], [-7.739, 8.127, 13.894], [-3.605, 11.052, 13.894], [-4.877, 8.452, 13.894], [-5.195, 13.328, 13.894], [-6.467, 10.727, 13.894], [-5.301, 14.953, 11.603], [-6.573, 12.352, 11.603], [-7.845, 9.752, 11.603], [3.923, 6.176, 11.603], [2.65, 3.576, 11.603], [-9.436, 12.027, 11.603], [2.332, 8.452, 11.603], [1.06, 5.851, 11.603], [-0.212, 3.251, 11.603], [-4.665, 5.201, 11.603], [-0.53, 8.127, 11.603], [-1.802, 5.526, 11.603], [-6.255, 7.476, 11.603], [-2.12, 10.402, 11.603], [-3.393, 7.802, 11.603], [-3.711, 12.678, 11.603], [-4.983, 10.077, 11.603], [-3.817, 14.303, 9.324], [-5.089, 11.702, 9.324], [-6.361, 9.102, 9.324], [-5.407, 16.578, 9.324], [-6.679, 13.978, 9.324], [-7.952, 11.377, 9.324], [-1.59, 2.275, 9.324], [2.544, 5.201, 9.324], [1.272, 2.6, 9.324], [-3.181, 4.551, 9.324], [0.954, 7.476, 9.324], [-0.318, 4.876, 9.324], [-4.771, 6.826, 9.324], [-0.636, 9.752, 9.324], [-1.908, 7.151, 9.324], [-2.226, 12.027, 9.324], [-3.499, 9.427, 9.324], [-7.739, 8.127, 7.012], [-3.605, 11.052, 7.012], [-4.877, 8.452, 7.012], [-9.33, 10.402, 7.012], [-5.195, 13.328, 7.012], [-6.467, 10.727, 7.012], [-0.106, 1.625, 7.012], [4.029, 4.551, 7.012], [-8.057, 13.002, 7.012], [-1.696, 3.901, 7.012], [2.438, 6.826, 7.012], [1.166, 4.226, 7.012], [-3.287, 6.176, 7.012], [0.848, 9.102, 7.012], [-0.424, 6.501, 7.012], [-0.742, 11.377, 7.012], [-2.014, 8.777, 7.012]]}}], "notes_on_the_results": {"notes": ["in the first cell, the atoms of the sheet's lowest plane lie from 1.70 to 4.31 Å over the contact's top plane, and the barriers are means over places that differ by up to 0.74 eV", "in the second cell, the atoms of the sheet's lowest plane lie from 1.78 to 4.31 Å over the contact's top plane, and the barriers are means over places that differ by up to 0.71 eV", "a bond in the sheet has changed by over 10%, so the barriers only say where the free sheet's edges would lie"]}, "run_times": ["starting structure from the learned potential PET-MAD, 2 runs (92 to 109 atoms): 105 to 128 s each on 16 vCPUs (AMD EPYC).", "r²SCAN+rVV10 relaxation in our DFT code (92 atoms): 396 s on 16 vCPUs (AMD EPYC).", "r²SCAN+rVV10 single point in our DFT code, 2 runs (92 to 109 atoms): 56 to 85 s each on 60 vCPUs (AMD EPYC, Intel Xeon).", "r²SCAN+rVV10 single points on the whole and its two parts in our DFT code (92 atoms): 201 s on 16 vCPUs (Intel Xeon).", "r²SCAN+rVV10 relaxation in our DFT code (109 atoms): 178 s on 60 vCPUs (AMD EPYC).", "r²SCAN+rVV10 single points on the whole and its two parts in our DFT code (109 atoms): 138 s on 60 vCPUs (Intel Xeon)."]}